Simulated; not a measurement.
{"formula": "NaCd(BF4)F2", "space_group": "C2", "property": "Bader charges", "method": {"name": "r²SCAN, with Bader's analysis of the density", "program": "our DFT code", "known_error": "In our tests on over 100 crystals, our DFT code's and VASP's mean charges of an element differed by 0.01 e in the median, and by about 0.3 e at most, in perchlorates, where our DFT code's match a calculation with all the electrons."}, "notes": ["Sites are numbered by element in the order of the structure's list, and are given only where an element's atoms differ by 0.05 e or more.", "A Bader charge is not an oxidation state: in a salt it's usually smaller, and in an alloy it also counts how the atoms share the space.", "Our own script averages the atoms' charges, and gives any maximum of the density on a bond between two like atoms of a non-metal or metalloid to those atoms.", "The remaining notes are on the crystal's structure and ground state.", "The gap of a halide in r²SCAN is typically 25 to 35% too narrow, by our tests."], "values": {"mean_charges_e": {"Na": 0.92, "Cd": 1.53, "B": 2.52, "F": -0.83}, "charges_of_unlike_sites_e": {"F1": -0.79, "F2": -0.79, "F3": -0.86, "F4": -0.84}, "mean_basin_volumes_Å3": {"Na": 8.7, "Cd": 15.3, "B": 1.0, "F": 15.2}}, "structure": {"cell": {"a": 4.057, "b": 13.779, "c": 4.162, "beta": 91.54}, "sites": [["Na", "2a", 0, 0, 0], ["Cd", "2b", 0, 0.3584, 0.5], ["B", "2b", 0, 0.6639, 0.5], ["F", "2a", 0, 0.4102, 0], ["F", "2b", 0, 0.9225, 0.5], ["F", "4c", 0.1909, 0.6064, 0.7043], ["F", "4c", 0.2032, 0.7251, 0.3158]], "relaxed_in": "r²SCAN", "starting_structure": "a calculated one from the Alexandria database"}, "ground_state": {"method": "r²SCAN", "program": "our DFT code", "energy_above_hull_meV_per_atom": 66, "magnetic_order": "none"}, "run_times": {"this_property": ["Our DFT code, r²SCAN single point with Bader charges (9 atoms, 336 k-points): 25 s on 4 vCPUs (Intel Xeon)."]}}